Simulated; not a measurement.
{"formula": "Sr2CaWO6", "space_group": "P2_1/c", "property": "relaxed structure and ground state", "method": {"name": "r²SCANh", "program": "dft", "in_general": "The crystal is relaxed with density functional theory in a plane-wave PAW code, using r²SCANh, a hybrid of r²SCAN with a tenth of exact exchange, with spin. DFT starts from a learned potential's guess (PET-MAD or PET-OMat) where that lies near the starting structure, and from the starting structure too where the guess goes far. A few collinear magnetic orders are tried wherever a moment survives, and the relaxation keeps the starting symmetry unless such an order lowers it. All this is at 0 K, for perfectly ordered crystals, without zero-point energy, spin–orbit coupling, a Hubbard U or long-range dispersion forces. Here r²SCAN relaxes each crystal first and searches its magnetic orders. r²SCANh then relaxes it again on a coarser k-mesh, and its energy is corrected to the usual mesh by the change that r²SCAN shows between the two. That leaves an error of about 2 meV per atom in an insulator, and up to 20 in a metal. Where both functionals give a crystal no moments and a gap of over 0.15 eV, and r²SCAN shows that the coarser mesh displaces its structure, that is corrected in the same way."}, "structure": {"cell": {"a": 5.751, "b": 5.862, "c": 10.008, "beta": 125.24}, "sites": [["Sr", "4e", 0.2396, 0.0426, 0.7488], ["Ca", "2a", 0, 0, 0], ["W", "2d", 0.5, 0, 0.5], ["O", "4e", 0.1923, 0.1872, 0.4602], ["O", "4e", 0.2698, 0.7327, 0.4528], ["O", "4e", 0.3556, 0.0267, 0.2736]], "relaxed_in": "r²SCANh", "starting_structure": "a measured one from the Crystallography Open Database", "before_relaxation": {"space_group": "P2_1/c", "cell": {"a": 5.8, "b": 5.813, "c": 10.047, "beta": 125.23}, "sites": [["Sr", "4e", 0.2488, 0.0358, 0.7498], ["Ca", "2a", 0, 0, 0], ["W", "2d", 0.5, 0, 0.5], ["O", "4e", 0.181, 0.169, 0.458], ["O", "4e", 0.299, 0.717, 0.46], ["O", "4e", 0.355, 0.018, 0.276]]}}, "values": {"volume_Å3_per_atom": 13.78, "density_g_per_cm3": 5.97, "formation_energy_eV_per_atom": -3.045, "band_gap_eV": 4.46, "least_direct_gap_eV": 4.5, "magnetic_order": "none"}, "measured": ["Measured at 293 K: a = 5.800 Å, b = 5.813 Å, c = 10.047 Å and β = 125.23° (Madariaga et al., Acta Crystallographica B, 2010; COD 2104688). The relaxed volume is 0.4% smaller. In the measured cell, the relaxed fractional coordinates put every atom within 0.17 Å of its measured place."], "notes_on_the_results": {"notes": ["Relaxed Sr₂CaWO₆: space group P2_1/c, 20 atoms in the primitive cell, 13.78 Å³ per atom, 5.97 g/cm³", "Neighbours: Sr has 8 O at 2.50 to 2.90 Å [2 more O at 3.32 to 3.38 Å]. Ca has 6 O (4 at 2.29 and 2 at 2.31 Å) [CaO₆ octahedron]. W has 6 O (4 at 1.92 and 2 at 1.93 Å) [WO₆ octahedron]. O1 has 1 W at 1.92 Å, 1 Ca at 2.29 Å and 3 Sr (1 at 2.52, 1 at 2.78 and 1 at 2.87 Å). O2 has 1 W at 1.93 Å, 1 Ca at 2.31 Å and 3 Sr (1 at 2.53, 1 at 2.75 and 1 at 2.90 Å). O3 has 1 W at 1.92 Å, 1 Ca at 2.29 Å and 2 Sr at 2.50 and 2.59 Å. The shortest Sr–Ca distance is 3.37 Å and Sr–W 3.38 Å.", "DFT ends in this structure both from the starting structure and from a learned potential's guess. Those two relaxations were in r²SCAN, from whose result r²SCANh went on.", "Formation energy: −3.045 eV per atom, from fcc Sr (space group Fm-3m, ferromagnetic in the lowest state that our search found in r²SCANh, unlike the real metal; the moments lower it by about 15 meV per atom), fcc Ca (space group Fm-3m), bcc W (space group Im-3m) and O₂ molecules.", "Magnetism: no moments.", "r²SCAN had relaxed the crystal to 13.86 Å³ per atom.", "Band gap (r²SCANh): 4.46 eV, indirect, from a point near k = (0.02, 0.36, 0.21) to Γ. The least direct gap is 4.50 eV, at Γ. On this structure r²SCAN's gap is 3.64 eV, and its least direct gap is 3.67 eV. Here k is in the reciprocal axes of the conventional cell."]}, "run_times": {"this_calculation": ["r²SCAN single point, 4 runs (20 atoms): from 6 s (12 k-points) to 31 s (150 k-points) on 4 vCPUs, summing to 62 s.", "r²SCAN single point (20 atoms, 150 k-points): 7 s on 16 vCPUs (AMD EPYC).", "r²SCAN relaxation, 2 runs (20 atoms, 4 steps): 9 s (24 k-points) and 16 s (36 k-points) on 4 vCPUs.", "r²SCANh relaxation (20 atoms, 12 k-points, 4 steps): 44 s on 16 vCPUs (AMD EPYC).", "r²SCAN single point with band energies, 2 runs (20 atoms, 36 k-points): 13 s (bands at 97 k-points) and 19 s (bands at 62 k-points) on 16 vCPUs (AMD EPYC).", "r²SCANh single point with band energies (20 atoms, 24 k-points, bands at 5 k-points): 18 s on 16 vCPUs (AMD EPYC).", "Together these used 33 vCPU-minutes."]}}